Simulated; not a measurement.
{"material": "amorphous GaLaO₃ on GaN", "family": "amorphous insulators on GaN and silicon carbide", "design": {"channel": "GaN", "host": "Ga", "guest": "La", "share": 0.5, "nitrogen": 0}, "what": "one periodic stack of amorphous GaLaO₃ and GaN(0001), with two interfaces", "formula": "Ga142La22H18N120O75", "method": "Quenched from the melt with the learned potential PET-MAD, and partly relaxed in r²SCAN with the channel's inner planes held. The barriers use this stack's line-up, HSE06 edges for the channel, and dielectric-dependent PBE0 edges for the vibrating glass. The channel is two mirrored halves, whose backs are capped with hydrogen and face each other across a gap.", "check_against_measurements": {"summary": "Barriers for holes were compared with 18 photoemission values from three groups, mostly of simple oxides on GaN. A change of insulator within one group's values was 0.63 eV off, against 1.03 eV for predicting no change, but among the metal oxides alone it was hardly better than predicting no change. Barriers for electrons failed the same check (1.6 eV off, no better than no change), and oxynitrides, the interface's own dipole and the other properties are unchecked.", "properties": {"barrier for holes": {"bar": "missed, with an error in a change of 0.63 eV, where 0.5 was allowed and predicting no change gives 1.03", "least_change_taken_as_resolved": "0.65 eV"}}, "failed": {"barrier for electrons": "an error in a change of 1.63 eV, against a bar of 0.50 and 1.60 for predicting no change"}}, "known_limit": "Against 12 measured cases on GaN and SiC, ten of this method's conduction edges were within about 0.8 eV, as often high as low. MgO's was about 3 eV too low, and that of an oxide of Al and Ti 1.5 eV too high. So a change in the barrier for electrons between insulators was no better than predicting none.", "caveats": ["By our own rule, a cell is partly crystallised if its cations' strongest Bragg peak is over half a perfect crystal's. Glassy ones have 0.15 to 0.4 of it, and some lie between.", "The hybrid's gaps of these glasses can miss those of real films by about 2 eV either way. Silica's is 9.9 eV against a measured 8.9 (Afanas'ev and Stesmans, 2000), and MgO's barriers on GaN are 2.3 eV for holes and 0.1 for electrons, against a measured 1.2 and 2.8 (Supardan and colleagues, 2019)."], "against_photoemission": "This very pair wasn't compared. In the check's Ga₂O₃ on GaN, the insulator's conduction edge over the channel's valence edge is 0.38 eV below one group's measured value, and the barrier for holes is within 0.1 eV of one group's measured value. In the check's La₂O₃ on GaN, the barrier for holes is 0.97 eV below one group's measured value. This design may miss by another amount.", "quench_ps": 13.8, "partly_crystallised": false, "strongest_bragg_peak_of_the_cations": 0.235, "barriers_ev": {"electrons": 1.159, "holes": 0.963}, "r2scan_gap_at_one_k_point_ev": 2.374, "largest_force_left_ev_angstrom": 0.136, "structure_from_learned_potential": {"lattice_angstrom": [[9.567, 5.524, 0.0], [-9.567, 5.524, 0.0], [0.0, 0.0, 46.837]], "sites_fractional": [["Ga", 0.9976, 0.4956, 0.5996], ["Ga", 0.167, 0.8298, 0.5986], ["Ga", 0.9993, 0.9966, 0.5971], ["Ga", 0.1655, 0.3293, 0.5962], ["Ga", 0.3316, 0.6652, 0.5997], ["Ga", 0.3331, 0.1588, 0.5985], ["Ga", 0.4995, 0.4934, 0.5962], ["Ga", 0.6637, 0.8242, 0.6021], ["Ga", 0.503, 0.9988, 0.6019], ["Ga", 0.667, 0.3311, 0.6006], ["Ga", 0.832, 0.6648, 0.5969], ["Ga", 0.8324, 0.1628, 0.5984], ["N", 0.1637, 0.6622, 0.5859], ["N", 0.3351, 0.9924, 0.5853], ["N", 0.1681, 0.1636, 0.5845], ["N", 0.3319, 0.498, 0.5848], ["N", 0.5003, 0.8308, 0.587], ["N", 0.4997, 0.3255, 0.5852], ["N", 0.6649, 0.6633, 0.5847], ["N", 0.8296, 0.9932, 0.5859], ["N", 0.6672, 0.1653, 0.5861], ["N", 0.832, 0.4962, 0.5853], ["N", 0.0017, 0.8318, 0.5847], ["N", 0.9989, 0.3313, 0.5852], ["Ga", 0.1663, 0.666, 0.5439], ["Ga", 0.3342, 0.9987, 0.5438], ["Ga", 0.1673, 0.1662, 0.543], ["Ga", 0.3332, 0.5006, 0.5432], ["Ga", 0.5005, 0.8336, 0.5448], ["Ga", 0.5004, 0.3317, 0.5435], ["Ga", 0.6666, 0.6674, 0.5433], ["Ga", 0.8319, 0.9985, 0.5439], ["Ga", 0.666, 0.1663, 0.5442], ["Ga", 0.8327, 0.4987, 0.5437], ["Ga", 0.0007, 0.8332, 0.5431], ["Ga", 0.9993, 0.3333, 0.5433], ["N", 0.0, 0.5, 0.5299], ["N", 0.1667, 0.8333, 0.5299], ["N", 0.0, 0.0, 0.5299], ["N", 0.1667, 0.3333, 0.5299], ["N", 0.3333, 0.6667, 0.5299], ["N", 0.3333, 0.1667, 0.5299], ["N", 0.5, 0.5, 0.5299], ["N", 0.6667, 0.8333, 0.5299], ["N", 0.5, 0.0, 0.5299], ["N", 0.6667, 0.3333, 0.5299], ["N", 0.8333, 0.6667, 0.5299], ["N", 0.8333, 0.1667, 0.5299], ["Ga", 0.0, 0.5, 0.4881], ["Ga", 0.1667, 0.8333, 0.4881], ["Ga", 0.0, 0.0, 0.4881], ["Ga", 0.1667, 0.3333, 0.4881], ["Ga", 0.3333, 0.6667, 0.4881], ["Ga", 0.3333, 0.1667, 0.4881], ["Ga", 0.5, 0.5, 0.4881], ["Ga", 0.6667, 0.8333, 0.4881], ["Ga", 0.5, 0.0, 0.4881], ["Ga", 0.6667, 0.3333, 0.4881], ["Ga", 0.8333, 0.6667, 0.4881], ["Ga", 0.8333, 0.1667, 0.4881], ["N", 0.1667, 0.6667, 0.4745], ["N", 0.3333, 1.0, 0.4745], ["N", 0.1667, 0.1667, 0.4745], ["N", 0.3333, 0.5, 0.4745], ["N", 0.5, 0.8333, 0.4745], ["N", 0.5, 0.3333, 0.4745], ["N", 0.6667, 0.6667, 0.4745], ["N", 0.8333, 1.0, 0.4745], ["N", 0.6667, 0.1667, 0.4745], ["N", 0.8333, 0.5, 0.4745], ["N", 0.0, 0.8333, 0.4745], ["N", 1.0, 0.3333, 0.4745], ["Ga", 0.1667, 0.6667, 0.4327], ["Ga", 0.3333, 1.0, 0.4327], ["Ga", 0.1667, 0.1667, 0.4327], ["Ga", 0.3333, 0.5, 0.4327], ["Ga", 0.5, 0.8333, 0.4327], ["Ga", 0.5, 0.3333, 0.4327], ["Ga", 0.6667, 0.6667, 0.4327], ["Ga", 0.8333, 1.0, 0.4327], ["Ga", 0.6667, 0.1667, 0.4327], ["Ga", 0.8333, 0.5, 0.4327], ["Ga", 0.0, 0.8333, 0.4327], ["Ga", 1.0, 0.3333, 0.4327], ["N", 0.0, 0.5, 0.419], ["N", 0.1667, 0.8333, 0.419], ["N", 0.0, 0.0, 0.419], ["N", 0.1667, 0.3333, 0.419], ["N", 0.3333, 0.6667, 0.419], ["N", 0.3333, 0.1667, 0.419], ["N", 0.5, 0.5, 0.419], ["N", 0.6667, 0.8333, 0.419], ["N", 0.5, 0.0, 0.419], ["N", 0.6667, 0.3333, 0.419], ["N", 0.8333, 0.6667, 0.419], ["N", 0.8333, 0.1667, 0.419], ["Ga", 0.0, 0.5, 0.3772], ["Ga", 0.1667, 0.8333, 0.3772], ["Ga", 0.0, 0.0, 0.3772], ["Ga", 0.1667, 0.3333, 0.3772], ["Ga", 0.3333, 0.6667, 0.3772], ["Ga", 0.3333, 0.1667, 0.3772], ["Ga", 0.5, 0.5, 0.3772], ["Ga", 0.6667, 0.8333, 0.3772], ["Ga", 0.5, 0.0, 0.3772], ["Ga", 0.6667, 0.3333, 0.3772], ["Ga", 0.8333, 0.6667, 0.3772], ["Ga", 0.8333, 0.1667, 0.3772], ["N", 0.1667, 0.6667, 0.3636], ["N", 0.3333, 1.0, 0.3636], ["N", 0.1667, 0.1667, 0.3636], ["N", 0.3333, 0.5, 0.3636], ["N", 0.5, 0.8333, 0.3636], ["N", 0.5, 0.3333, 0.3636], ["N", 0.6667, 0.6667, 0.3636], ["N", 0.8333, 1.0, 0.3636], ["N", 0.6667, 0.1667, 0.3636], ["N", 0.8333, 0.5, 0.3636], ["N", 0.0, 0.8333, 0.3636], ["N", 1.0, 0.3333, 0.3636], ["H", 0.3333, 1.0, 0.3418], ["H", 0.1667, 0.1667, 0.3418], ["H", 0.3333, 0.5, 0.3418], ["H", 0.5, 0.8333, 0.3418], ["H", 0.6667, 0.6667, 0.3418], ["H", 0.6667, 0.1667, 0.3418], ["H", 0.8333, 0.5, 0.3418], ["H", 0.0, 0.8333, 0.3418], ["H", 1.0, 0.3333, 0.3418], ["Ga", 0.9908, 0.4962, 0.9947], ["Ga", 0.1621, 0.8382, 0.0004], ["Ga", 0.9975, 0.0048, 0.9986], ["Ga", 0.1648, 0.3366, 0.002], ["Ga", 0.3297, 0.6731, 0.9991], ["Ga", 0.3326, 0.1702, 0.0103], ["Ga", 0.4941, 0.5058, 0.0001], ["Ga", 0.6632, 0.8362, 0.9993], ["Ga", 0.4991, 0.0027, 0.0003], ["Ga", 0.6611, 0.3374, 0.0029], ["Ga", 0.8274, 0.6679, 0.998], ["Ga", 0.8285, 0.1688, 0.0002], ["N", 0.1577, 0.6655, 0.0114], ["N", 0.3331, 0.0022, 0.0149], ["N", 0.1635, 0.1679, 0.0148], ["N", 0.3294, 0.5065, 0.0143], ["N", 0.4957, 0.8358, 0.0136], ["N", 0.4958, 0.341, 0.0156], ["N", 0.6626, 0.6686, 0.0135], ["N", 0.8314, 0.0036, 0.0134], ["N", 0.6627, 0.1693, 0.0147], ["N", 0.8328, 0.5035, 0.0126], ["N", 0.9939, 0.8362, 0.013], ["N", 0.9963, 0.3368, 0.0128], ["Ga", 0.1648, 0.6651, 0.0542], ["Ga", 0.3337, 0.9977, 0.0568], ["Ga", 0.1632, 0.1662, 0.0569], ["Ga", 0.3336, 0.5016, 0.0556], ["Ga", 0.4996, 0.833, 0.0553], ["Ga", 0.502, 0.3368, 0.0573], ["Ga", 0.667, 0.6675, 0.055], ["Ga", 0.8328, 0.0002, 0.055], ["Ga", 0.6665, 0.1664, 0.0559], ["Ga", 0.8355, 0.502, 0.0547], ["Ga", 0.9985, 0.8335, 0.0548], ["Ga", 0.9987, 0.3346, 0.0549], ["N", 0.0, 0.5, 0.0691], ["N", 0.1667, 0.8333, 0.0691], ["N", 0.0, 0.0, 0.0691], ["N", 0.1667, 0.3333, 0.0691], ["N", 0.3333, 0.6667, 0.0691], ["N", 0.3333, 0.1667, 0.0691], ["N", 0.5, 0.5, 0.0691], ["N", 0.6667, 0.8333, 0.0691], ["N", 0.5, 0.0, 0.0691], ["N", 0.6667, 0.3333, 0.0691], ["N", 0.8333, 0.6667, 0.0691], ["N", 0.8333, 0.1667, 0.0691], ["Ga", 0.0, 0.5, 0.1109], ["Ga", 0.1667, 0.8333, 0.1109], ["Ga", 0.0, 0.0, 0.1109], ["Ga", 0.1667, 0.3333, 0.1109], ["Ga", 0.3333, 0.6667, 0.1109], ["Ga", 0.3333, 0.1667, 0.1109], ["Ga", 0.5, 0.5, 0.1109], ["Ga", 0.6667, 0.8333, 0.1109], ["Ga", 0.5, 0.0, 0.1109], ["Ga", 0.6667, 0.3333, 0.1109], ["Ga", 0.8333, 0.6667, 0.1109], ["Ga", 0.8333, 0.1667, 0.1109], ["N", 0.1667, 0.6667, 0.1246], ["N", 0.3333, 1.0, 0.1246], ["N", 0.1667, 0.1667, 0.1246], ["N", 0.3333, 0.5, 0.1246], ["N", 0.5, 0.8333, 0.1246], ["N", 0.5, 0.3333, 0.1246], ["N", 0.6667, 0.6667, 0.1246], ["N", 0.8333, 1.0, 0.1246], ["N", 0.6667, 0.1667, 0.1246], ["N", 0.8333, 0.5, 0.1246], ["N", 0.0, 0.8333, 0.1246], ["N", 1.0, 0.3333, 0.1246], ["Ga", 0.1667, 0.6667, 0.1664], ["Ga", 0.3333, 1.0, 0.1664], ["Ga", 0.1667, 0.1667, 0.1664], ["Ga", 0.3333, 0.5, 0.1664], ["Ga", 0.5, 0.8333, 0.1664], ["Ga", 0.5, 0.3333, 0.1664], ["Ga", 0.6667, 0.6667, 0.1664], ["Ga", 0.8333, 1.0, 0.1664], ["Ga", 0.6667, 0.1667, 0.1664], ["Ga", 0.8333, 0.5, 0.1664], ["Ga", 0.0, 0.8333, 0.1664], ["Ga", 1.0, 0.3333, 0.1664], ["N", 0.0, 0.5, 0.18], ["N", 0.1667, 0.8333, 0.18], ["N", 0.0, 0.0, 0.18], ["N", 0.1667, 0.3333, 0.18], ["N", 0.3333, 0.6667, 0.18], ["N", 0.3333, 0.1667, 0.18], ["N", 0.5, 0.5, 0.18], ["N", 0.6667, 0.8333, 0.18], ["N", 0.5, 0.0, 0.18], ["N", 0.6667, 0.3333, 0.18], ["N", 0.8333, 0.6667, 0.18], ["N", 0.8333, 0.1667, 0.18], ["Ga", 0.0, 0.5, 0.2218], ["Ga", 0.1667, 0.8333, 0.2218], ["Ga", 0.0, 0.0, 0.2218], ["Ga", 0.1667, 0.3333, 0.2218], ["Ga", 0.3333, 0.6667, 0.2218], ["Ga", 0.3333, 0.1667, 0.2218], ["Ga", 0.5, 0.5, 0.2218], ["Ga", 0.6667, 0.8333, 0.2218], ["Ga", 0.5, 0.0, 0.2218], ["Ga", 0.6667, 0.3333, 0.2218], ["Ga", 0.8333, 0.6667, 0.2218], ["Ga", 0.8333, 0.1667, 0.2218], ["N", 0.1667, 0.6667, 0.2355], ["N", 0.3333, 1.0, 0.2355], ["N", 0.1667, 0.1667, 0.2355], ["N", 0.3333, 0.5, 0.2355], ["N", 0.5, 0.8333, 0.2355], ["N", 0.5, 0.3333, 0.2355], ["N", 0.6667, 0.6667, 0.2355], ["N", 0.8333, 1.0, 0.2355], ["N", 0.6667, 0.1667, 0.2355], ["N", 0.8333, 0.5, 0.2355], ["N", 0.0, 0.8333, 0.2355], ["N", 1.0, 0.3333, 0.2355], ["H", 0.3333, 1.0, 0.2573], ["H", 0.1667, 0.1667, 0.2573], ["H", 0.3333, 0.5, 0.2573], ["H", 0.5, 0.8333, 0.2573], ["H", 0.6667, 0.6667, 0.2573], ["H", 0.6667, 0.1667, 0.2573], ["H", 0.8333, 0.5, 0.2573], ["H", 0.0, 0.8333, 0.2573], ["H", 1.0, 0.3333, 0.2573], ["Ga", 0.5039, 0.6049, 0.7602], ["O", 0.8255, 0.752, 0.8643], ["La", 0.7658, 0.412, 0.8012], ["La", 0.5383, 0.2239, 0.8691], ["O", 0.6666, 0.5578, 0.8055], ["O", 0.4804, 0.4748, 0.635], ["Ga", 0.8241, 0.3802, 0.6629], ["Ga", 0.8232, 0.5817, 0.8679], ["Ga", 0.0573, 0.2337, 0.8104], ["O", 0.04, 0.8655, 0.6876], ["O", 0.1353, 0.7767, 0.8719], ["O", 0.0598, 0.891, 0.9136], ["O", 0.8356, 0.6724, 0.6359], ["O", 0.095, 0.1121, 0.7384], ["La", 0.6545, 0.5978, 0.6703], ["O", 0.469, 0.4969, 0.9609], ["La", 0.7816, 0.1038, 0.8611], ["O", 0.4785, 0.5928, 0.8482], ["O", 0.1785, 0.1612, 0.7963], ["O", 0.81, 0.6609, 0.9592], ["O", 0.5305, 0.0155, 0.6409], ["O", 0.6683, 0.3357, 0.6406], ["O", 0.9833, 0.5028, 0.6399], ["O", 0.1784, 0.3385, 0.9633], ["O", 0.3399, 0.7219, 0.8677], ["O", 0.2192, 0.7005, 0.8107], ["La", 0.3022, 0.3306, 0.7164], ["O", 0.3325, 0.6739, 0.9588], ["Ga", 0.6536, 0.1854, 0.9497], ["O", 0.9246, 0.0681, 0.8268], ["O", 0.1657, 0.3259, 0.6374], ["La", 0.1261, 0.7279, 0.9268], ["O", 0.3541, 0.9474, 0.91], ["La", 0.1736, 0.5491, 0.7669], ["O", 0.4731, 0.1799, 0.7932], ["La", 0.8418, 0.8495, 0.9313], ["Ga", 0.3148, 0.5045, 0.9472], ["O", 0.4964, 0.4446, 0.7484], ["Ga", 0.5235, 0.8782, 0.7364], ["O", 0.6375, 0.4729, 0.8755], ["La", 0.8096, 0.8107, 0.8112], ["O", 0.9983, 0.3074, 0.7808], ["O", 0.7633, 0.409, 0.7468], ["Ga", 0.3311, 0.4853, 0.6478], ["O", 0.1839, 0.8791, 0.9628], ["Ga", 0.4868, 0.4945, 0.8171], ["O", 0.9595, 0.3518, 0.8926], ["O", 0.0212, 0.0174, 0.637], ["O", 0.2139, 0.9337, 0.7701], ["Ga", 0.1572, 0.988, 0.655], ["O", 0.2451, 0.4721, 0.9114], ["O", 0.379, 0.5204, 0.6854], ["Ga", 0.1103, 0.7717, 0.798], ["Ga", 0.635, 0.7049, 0.8699], ["Ga", 0.3312, 0.8882, 0.8724], ["O", 0.9555, 0.1093, 0.6889], ["Ga", 0.4115, 0.0524, 0.7641], ["O", 0.9141, 0.5618, 0.8376], ["La", 0.5284, 0.8577, 0.9255], ["O", 0.0146, 0.0382, 0.9598], ["O", 0.5177, 0.9946, 0.858], ["O", 0.4159, 0.2768, 0.9079], ["O", 0.7292, 0.2672, 0.8402], ["O", 0.5497, 0.3773, 0.6952], ["Ga", 0.8783, 0.4131, 0.9187], ["Ga", 0.7702, 0.8473, 0.7412], ["Ga", 0.3284, 0.1587, 0.8153], ["O", 0.3876, 0.5477, 0.792], ["O", 0.9226, 0.8643, 0.7619], ["La", 0.2462, 0.0832, 0.9338], ["O", 0.8912, 0.5744, 0.9043], ["La", 0.485, 0.1574, 0.674], ["O", 0.6472, 0.7756, 0.772], ["O", 0.983, 0.4909, 0.9533], ["O", 0.6208, 0.3195, 0.9648], ["La", 0.906, 0.2368, 0.7302], ["O", 0.0415, 0.8719, 0.8147], ["O", 0.8561, 0.168, 0.6378], ["O", 0.3023, 0.0549, 0.8485], ["O", 0.6917, 0.2696, 0.914], ["O", 0.1458, 0.8194, 0.6399], ["O", 0.875, 0.5518, 0.6839], ["La", 0.2836, 0.6717, 0.6919], ["O", 0.7735, 0.0102, 0.907], ["La", 0.6211, 0.476, 0.9285], ["O", 0.4136, 0.3249, 0.8347], ["La", 0.303, 0.3698, 0.8766], ["O", 0.3114, 0.6361, 0.6388], ["Ga", 0.9799, 0.6687, 0.6537], ["O", 0.7468, 0.7228, 0.7139], ["O", 0.1436, 0.3668, 0.8383], ["La", 0.9348, 0.6616, 0.7306], ["La", 0.4587, 0.7976, 0.8246], ["O", 0.4164, 0.6774, 0.737], ["O", 0.4696, 0.9026, 0.7002], ["O", 0.5104, 0.0154, 0.9606], ["O", 0.6734, 0.8593, 0.8457], ["Ga", 0.0553, 0.0245, 0.7035], ["Ga", 0.5903, 0.3534, 0.7328], ["O", 0.2287, 0.1333, 0.6851], ["La", 0.1037, 0.547, 0.8565], ["O", 0.6614, 0.8063, 0.6414], ["Ga", 0.0119, 0.1695, 0.6518], ["O", 0.8156, 0.1904, 0.9612], ["O", 0.1234, 0.1537, 0.8963], ["O", 0.6649, 0.8479, 0.9607], ["O", 0.6044, 0.6908, 0.9081], ["O", 0.325, 0.1156, 0.6367], ["O", 0.7667, 0.2394, 0.6893], ["O", 0.7226, 0.9777, 0.7291], ["O", 0.132, 0.3991, 0.7243], ["O", 0.9868, 0.6138, 0.7776], ["Ga", 0.0997, 0.0137, 0.7704], ["O", 0.4582, 0.1614, 0.7316], ["La", 0.6822, 0.9823, 0.6699], ["La", 0.0705, 0.9507, 0.8651], ["La", 0.0033, 0.2234, 0.9286], ["O", 0.4783, 0.9324, 0.7691], ["O", 0.1395, 0.6594, 0.7267]]}, "structure_after_r2scan": {"lattice_angstrom": [[9.567, 5.524, 0.0], [-9.567, 5.524, 0.0], [0.0, 0.0, 46.837]], "sites_fractional": [["Ga", 0.9986, 0.4953, 0.5997], ["Ga", 0.1684, 0.8294, 0.5987], ["Ga", 0.0005, 0.9959, 0.5973], ["Ga", 0.1669, 0.3291, 0.5965], ["Ga", 0.3327, 0.6647, 0.6], ["Ga", 0.3345, 0.1587, 0.5988], ["Ga", 0.5009, 0.4934, 0.5963], ["Ga", 0.6647, 0.8241, 0.6024], ["Ga", 0.5043, 0.9985, 0.6023], ["Ga", 0.6681, 0.3307, 0.6008], ["Ga", 0.833, 0.6645, 0.597], ["Ga", 0.8336, 0.1623, 0.5985], ["N", 0.165, 0.6618, 0.586], ["N", 0.3363, 0.9922, 0.5854], ["N", 0.1694, 0.1635, 0.5846], ["N", 0.333, 0.4977, 0.5849], ["N", 0.5012, 0.8304, 0.5871], ["N", 0.5009, 0.3253, 0.5852], ["N", 0.666, 0.6633, 0.5847], ["N", 0.8308, 0.9927, 0.5859], ["N", 0.6683, 0.1649, 0.5862], ["N", 0.833, 0.4959, 0.5853], ["N", 0.003, 0.8314, 0.5847], ["N", 0.0003, 0.3312, 0.5852], ["Ga", 0.1665, 0.666, 0.544], ["Ga", 0.3344, 0.9986, 0.544], ["Ga", 0.1676, 0.1663, 0.5432], ["Ga", 0.3333, 0.5005, 0.5433], ["Ga", 0.5007, 0.8337, 0.545], ["Ga", 0.5005, 0.3316, 0.5437], ["Ga", 0.6668, 0.6676, 0.5435], ["Ga", 0.832, 0.9983, 0.5441], ["Ga", 0.6661, 0.1663, 0.5444], ["Ga", 0.8328, 0.4986, 0.5438], ["Ga", 0.0008, 0.8333, 0.5432], ["Ga", 0.9995, 0.3334, 0.5435], ["N", 0.0, 0.5, 0.5299], ["N", 0.1667, 0.8333, 0.5299], ["N", 0.0, 0.0, 0.5299], ["N", 0.1667, 0.3333, 0.5299], ["N", 0.3333, 0.6667, 0.5299], ["N", 0.3333, 0.1667, 0.5299], ["N", 0.5, 0.5, 0.5299], ["N", 0.6667, 0.8333, 0.5299], ["N", 0.5, 0.0, 0.5299], ["N", 0.6667, 0.3333, 0.5299], ["N", 0.8333, 0.6667, 0.5299], ["N", 0.8333, 0.1667, 0.5299], ["Ga", 0.0, 0.5, 0.4881], ["Ga", 0.1667, 0.8333, 0.4881], ["Ga", 0.0, 0.0, 0.4881], ["Ga", 0.1667, 0.3333, 0.4881], ["Ga", 0.3333, 0.6667, 0.4881], ["Ga", 0.3333, 0.1667, 0.4881], ["Ga", 0.5, 0.5, 0.4881], ["Ga", 0.6667, 0.8333, 0.4881], ["Ga", 0.5, 0.0, 0.4881], ["Ga", 0.6667, 0.3333, 0.4881], ["Ga", 0.8333, 0.6667, 0.4881], ["Ga", 0.8333, 0.1667, 0.4881], ["N", 0.1667, 0.6667, 0.4745], ["N", 0.3333, 1.0, 0.4745], ["N", 0.1667, 0.1667, 0.4745], ["N", 0.3333, 0.5, 0.4745], ["N", 0.5, 0.8333, 0.4745], ["N", 0.5, 0.3333, 0.4745], ["N", 0.6667, 0.6667, 0.4745], ["N", 0.8333, 1.0, 0.4745], ["N", 0.6667, 0.1667, 0.4745], ["N", 0.8333, 0.5, 0.4745], ["N", 0.0, 0.8333, 0.4745], ["N", 1.0, 0.3333, 0.4745], ["Ga", 0.1667, 0.6667, 0.4327], ["Ga", 0.3333, 1.0, 0.4327], ["Ga", 0.1667, 0.1667, 0.4327], ["Ga", 0.3333, 0.5, 0.4327], ["Ga", 0.5, 0.8333, 0.4327], ["Ga", 0.5, 0.3333, 0.4327], ["Ga", 0.6667, 0.6667, 0.4327], ["Ga", 0.8333, 1.0, 0.4327], ["Ga", 0.6667, 0.1667, 0.4327], ["Ga", 0.8333, 0.5, 0.4327], ["Ga", 0.0, 0.8333, 0.4327], ["Ga", 1.0, 0.3333, 0.4327], ["N", 0.0, 0.5, 0.419], ["N", 0.1667, 0.8333, 0.419], ["N", 0.0, 0.0, 0.419], ["N", 0.1667, 0.3333, 0.419], ["N", 0.3333, 0.6667, 0.419], ["N", 0.3333, 0.1667, 0.419], ["N", 0.5, 0.5, 0.419], ["N", 0.6667, 0.8333, 0.419], ["N", 0.5, 0.0, 0.419], ["N", 0.6667, 0.3333, 0.419], ["N", 0.8333, 0.6667, 0.419], ["N", 0.8333, 0.1667, 0.419], ["Ga", 0.0, 0.5, 0.3772], ["Ga", 0.1667, 0.8333, 0.3772], ["Ga", 0.0, 0.0, 0.3772], ["Ga", 0.1667, 0.3333, 0.3772], ["Ga", 0.3333, 0.6667, 0.3772], ["Ga", 0.3333, 0.1667, 0.3772], ["Ga", 0.5, 0.5, 0.3772], ["Ga", 0.6667, 0.8333, 0.3772], ["Ga", 0.5, 0.0, 0.3772], ["Ga", 0.6667, 0.3333, 0.3772], ["Ga", 0.8333, 0.6667, 0.3772], ["Ga", 0.8333, 0.1667, 0.3772], ["N", 0.1667, 0.6667, 0.3636], ["N", 0.3333, 1.0, 0.3636], ["N", 0.1667, 0.1667, 0.3636], ["N", 0.3333, 0.5, 0.3636], ["N", 0.5, 0.8333, 0.3636], ["N", 0.5, 0.3333, 0.3636], ["N", 0.6667, 0.6667, 0.3636], ["N", 0.8333, 1.0, 0.3636], ["N", 0.6667, 0.1667, 0.3636], ["N", 0.8333, 0.5, 0.3636], ["N", 0.0, 0.8333, 0.3636], ["N", 1.0, 0.3333, 0.3636], ["H", 0.3333, 1.0, 0.3418], ["H", 0.1667, 0.1667, 0.3418], ["H", 0.3333, 0.5, 0.3418], ["H", 0.5, 0.8333, 0.3418], ["H", 0.6667, 0.6667, 0.3418], ["H", 0.6667, 0.1667, 0.3418], ["H", 0.8333, 0.5, 0.3418], ["H", 0.0, 0.8333, 0.3418], ["H", 1.0, 0.3333, 0.3418], ["Ga", 0.9927, 0.4973, 0.9944], ["Ga", 0.1634, 0.8387, 0.9999], ["Ga", 0.9987, 0.0054, 0.9982], ["Ga", 0.1662, 0.3376, 0.0017], ["Ga", 0.3311, 0.674, 0.9987], ["Ga", 0.3342, 0.171, 0.0095], ["Ga", 0.4956, 0.5068, 0.9998], ["Ga", 0.6645, 0.837, 0.9989], ["Ga", 0.5009, 0.0035, 0.9998], ["Ga", 0.6622, 0.3379, 0.0025], ["Ga", 0.8286, 0.6683, 0.9976], ["Ga", 0.8303, 0.17, 0.9999], ["N", 0.1594, 0.6664, 0.0113], ["N", 0.3348, 0.003, 0.0146], ["N", 0.165, 0.1688, 0.0145], ["N", 0.3309, 0.5075, 0.0141], ["N", 0.4972, 0.8365, 0.0135], ["N", 0.4972, 0.342, 0.0154], ["N", 0.664, 0.6695, 0.0133], ["N", 0.8328, 0.0045, 0.0132], ["N", 0.6642, 0.1701, 0.0146], ["N", 0.834, 0.5037, 0.0124], ["N", 0.9952, 0.8368, 0.0128], ["N", 0.9979, 0.3379, 0.0128], ["Ga", 0.1649, 0.665, 0.0539], ["Ga", 0.3339, 0.9978, 0.0564], ["Ga", 0.1634, 0.1663, 0.0565], ["Ga", 0.3337, 0.5018, 0.0553], ["Ga", 0.4998, 0.8331, 0.0549], ["Ga", 0.502, 0.337, 0.057], ["Ga", 0.6671, 0.6676, 0.0547], ["Ga", 0.8329, 0.0003, 0.0547], ["Ga", 0.6666, 0.1664, 0.0556], ["Ga", 0.8357, 0.5021, 0.0544], ["Ga", 0.9984, 0.8335, 0.0545], ["Ga", 0.9988, 0.3348, 0.0546], ["N", 0.0, 0.5, 0.0691], ["N", 0.1667, 0.8333, 0.0691], ["N", 0.0, 0.0, 0.0691], ["N", 0.1667, 0.3333, 0.0691], ["N", 0.3333, 0.6667, 0.0691], ["N", 0.3333, 0.1667, 0.0691], ["N", 0.5, 0.5, 0.0691], ["N", 0.6667, 0.8333, 0.0691], ["N", 0.5, 0.0, 0.0691], ["N", 0.6667, 0.3333, 0.0691], ["N", 0.8333, 0.6667, 0.0691], ["N", 0.8333, 0.1667, 0.0691], ["Ga", 0.0, 0.5, 0.1109], ["Ga", 0.1667, 0.8333, 0.1109], ["Ga", 0.0, 0.0, 0.1109], ["Ga", 0.1667, 0.3333, 0.1109], ["Ga", 0.3333, 0.6667, 0.1109], ["Ga", 0.3333, 0.1667, 0.1109], ["Ga", 0.5, 0.5, 0.1109], ["Ga", 0.6667, 0.8333, 0.1109], ["Ga", 0.5, 0.0, 0.1109], ["Ga", 0.6667, 0.3333, 0.1109], ["Ga", 0.8333, 0.6667, 0.1109], ["Ga", 0.8333, 0.1667, 0.1109], ["N", 0.1667, 0.6667, 0.1246], ["N", 0.3333, 1.0, 0.1246], ["N", 0.1667, 0.1667, 0.1246], ["N", 0.3333, 0.5, 0.1246], ["N", 0.5, 0.8333, 0.1246], ["N", 0.5, 0.3333, 0.1246], ["N", 0.6667, 0.6667, 0.1246], ["N", 0.8333, 1.0, 0.1246], ["N", 0.6667, 0.1667, 0.1246], ["N", 0.8333, 0.5, 0.1246], ["N", 0.0, 0.8333, 0.1246], ["N", 1.0, 0.3333, 0.1246], ["Ga", 0.1667, 0.6667, 0.1664], ["Ga", 0.3333, 1.0, 0.1664], ["Ga", 0.1667, 0.1667, 0.1664], ["Ga", 0.3333, 0.5, 0.1664], ["Ga", 0.5, 0.8333, 0.1664], ["Ga", 0.5, 0.3333, 0.1664], ["Ga", 0.6667, 0.6667, 0.1664], ["Ga", 0.8333, 1.0, 0.1664], ["Ga", 0.6667, 0.1667, 0.1664], ["Ga", 0.8333, 0.5, 0.1664], ["Ga", 0.0, 0.8333, 0.1664], ["Ga", 1.0, 0.3333, 0.1664], ["N", 0.0, 0.5, 0.18], ["N", 0.1667, 0.8333, 0.18], ["N", 0.0, 0.0, 0.18], ["N", 0.1667, 0.3333, 0.18], ["N", 0.3333, 0.6667, 0.18], ["N", 0.3333, 0.1667, 0.18], ["N", 0.5, 0.5, 0.18], ["N", 0.6667, 0.8333, 0.18], ["N", 0.5, 0.0, 0.18], ["N", 0.6667, 0.3333, 0.18], ["N", 0.8333, 0.6667, 0.18], ["N", 0.8333, 0.1667, 0.18], ["Ga", 0.0, 0.5, 0.2218], ["Ga", 0.1667, 0.8333, 0.2218], ["Ga", 0.0, 0.0, 0.2218], ["Ga", 0.1667, 0.3333, 0.2218], ["Ga", 0.3333, 0.6667, 0.2218], ["Ga", 0.3333, 0.1667, 0.2218], ["Ga", 0.5, 0.5, 0.2218], ["Ga", 0.6667, 0.8333, 0.2218], ["Ga", 0.5, 0.0, 0.2218], ["Ga", 0.6667, 0.3333, 0.2218], ["Ga", 0.8333, 0.6667, 0.2218], ["Ga", 0.8333, 0.1667, 0.2218], ["N", 0.1667, 0.6667, 0.2355], ["N", 0.3333, 1.0, 0.2355], ["N", 0.1667, 0.1667, 0.2355], ["N", 0.3333, 0.5, 0.2355], ["N", 0.5, 0.8333, 0.2355], ["N", 0.5, 0.3333, 0.2355], ["N", 0.6667, 0.6667, 0.2355], ["N", 0.8333, 1.0, 0.2355], ["N", 0.6667, 0.1667, 0.2355], ["N", 0.8333, 0.5, 0.2355], ["N", 0.0, 0.8333, 0.2355], ["N", 1.0, 0.3333, 0.2355], ["H", 0.3333, 1.0, 0.2573], ["H", 0.1667, 0.1667, 0.2573], ["H", 0.3333, 0.5, 0.2573], ["H", 0.5, 0.8333, 0.2573], ["H", 0.6667, 0.6667, 0.2573], ["H", 0.6667, 0.1667, 0.2573], ["H", 0.8333, 0.5, 0.2573], ["H", 0.0, 0.8333, 0.2573], ["H", 1.0, 0.3333, 0.2573], ["Ga", 0.5072, 0.6055, 0.76], ["O", 0.83, 0.7534, 0.8643], ["La", 0.7705, 0.4124, 0.8007], ["La", 0.5429, 0.2262, 0.8684], ["O", 0.6716, 0.559, 0.8055], ["O", 0.4837, 0.4765, 0.635], ["Ga", 0.8252, 0.3804, 0.6631], ["Ga", 0.8288, 0.5837, 0.8675], ["Ga", 0.061, 0.2356, 0.8096], ["O", 0.0409, 0.8629, 0.6876], ["O", 0.1401, 0.7789, 0.8716], ["O", 0.0624, 0.8919, 0.9131], ["O", 0.8377, 0.6731, 0.6359], ["O", 0.0975, 0.1105, 0.7384], ["La", 0.6584, 0.597, 0.6708], ["O", 0.4711, 0.4972, 0.9606], ["La", 0.7863, 0.1056, 0.8602], ["O", 0.4828, 0.5937, 0.8478], ["O", 0.1832, 0.1638, 0.796], ["O", 0.8116, 0.6618, 0.9589], ["O", 0.5326, 0.0137, 0.6411], ["O", 0.6695, 0.3344, 0.6407], ["O", 0.9837, 0.5027, 0.6399], ["O", 0.1799, 0.3406, 0.963], ["O", 0.3445, 0.7239, 0.868], ["O", 0.2244, 0.7032, 0.8106], ["La", 0.3046, 0.3285, 0.7167], ["O", 0.3348, 0.675, 0.9585], ["Ga", 0.6573, 0.1875, 0.9492], ["O", 0.9277, 0.0696, 0.8257], ["O", 0.1686, 0.3256, 0.6375], ["La", 0.1301, 0.7299, 0.926], ["O", 0.358, 0.9495, 0.9097], ["La", 0.1771, 0.5495, 0.7668], ["O", 0.4777, 0.1829, 0.793], ["La", 0.8441, 0.8503, 0.9306], ["Ga", 0.3173, 0.5058, 0.9468], ["O", 0.4981, 0.4438, 0.7483], ["Ga", 0.5282, 0.881, 0.7368], ["O", 0.6429, 0.4753, 0.8752], ["La", 0.8132, 0.8118, 0.8109], ["O", 0.0017, 0.31, 0.7801], ["O", 0.7663, 0.41, 0.7466], ["Ga", 0.334, 0.485, 0.6482], ["O", 0.1878, 0.8799, 0.9625], ["Ga", 0.4914, 0.4954, 0.8168], ["O", 0.964, 0.354, 0.8925], ["O", 0.0244, 0.0168, 0.637], ["O", 0.2182, 0.9339, 0.7699], ["Ga", 0.1597, 0.9872, 0.6551], ["O", 0.25, 0.4752, 0.9109], ["O", 0.382, 0.5195, 0.6857], ["Ga", 0.1147, 0.7733, 0.7979], ["Ga", 0.6392, 0.7048, 0.8696], ["Ga", 0.336, 0.8907, 0.872], ["O", 0.9605, 0.1092, 0.6889], ["Ga", 0.4151, 0.0535, 0.7642], ["O", 0.9197, 0.5641, 0.8372], ["La", 0.5326, 0.86, 0.9246], ["O", 0.0163, 0.0384, 0.9595], ["O", 0.5228, 0.9962, 0.858], ["O", 0.419, 0.2795, 0.9077], ["O", 0.7341, 0.2685, 0.8396], ["O", 0.5548, 0.377, 0.6953], ["Ga", 0.8827, 0.4155, 0.9184], ["Ga", 0.7735, 0.8464, 0.7411], ["Ga", 0.3326, 0.1609, 0.815], ["O", 0.3913, 0.5482, 0.7918], ["O", 0.9262, 0.8632, 0.7614], ["La", 0.2487, 0.0844, 0.9328], ["O", 0.8969, 0.5767, 0.9038], ["La", 0.4857, 0.1556, 0.6747], ["O", 0.6508, 0.7753, 0.7721], ["O", 0.9867, 0.4943, 0.9532], ["O", 0.6206, 0.3188, 0.9646], ["La", 0.9114, 0.2368, 0.7299], ["O", 0.046, 0.875, 0.8141], ["O", 0.859, 0.1665, 0.6377], ["O", 0.3062, 0.0572, 0.8483], ["O", 0.696, 0.2728, 0.9137], ["O", 0.1472, 0.8188, 0.6398], ["O", 0.8746, 0.5515, 0.6838], ["La", 0.2888, 0.6732, 0.6924], ["O", 0.7761, 0.0133, 0.9069], ["La", 0.6224, 0.4754, 0.9276], ["O", 0.4185, 0.3264, 0.8346], ["La", 0.3061, 0.3719, 0.8759], ["O", 0.313, 0.6348, 0.639], ["Ga", 0.9813, 0.6692, 0.6539], ["O", 0.7452, 0.7195, 0.714], ["O", 0.1448, 0.3674, 0.8378], ["La", 0.9369, 0.6602, 0.7308], ["La", 0.4628, 0.7962, 0.8244], ["O", 0.4203, 0.6804, 0.7371], ["O", 0.4739, 0.9066, 0.7006], ["O", 0.5153, 0.0166, 0.9603], ["O", 0.6782, 0.86, 0.8456], ["Ga", 0.0587, 0.0226, 0.7037], ["Ga", 0.5928, 0.3534, 0.733], ["O", 0.2323, 0.1307, 0.6854], ["La", 0.1088, 0.5495, 0.8564], ["O", 0.6635, 0.8082, 0.6416], ["Ga", 0.0149, 0.1686, 0.6519], ["O", 0.82, 0.1945, 0.9611], ["O", 0.1255, 0.1549, 0.8955], ["O", 0.6668, 0.848, 0.9605], ["O", 0.6075, 0.6914, 0.9077], ["O", 0.3274, 0.1154, 0.6368], ["O", 0.7704, 0.2387, 0.6891], ["O", 0.7262, 0.9771, 0.7291], ["O", 0.1372, 0.3994, 0.7244], ["O", 0.9918, 0.6153, 0.7775], ["Ga", 0.1028, 0.0129, 0.7707], ["O", 0.4603, 0.1621, 0.7316], ["La", 0.6865, 0.9839, 0.6704], ["La", 0.0736, 0.9514, 0.8645], ["La", 0.0067, 0.2247, 0.9277], ["O", 0.484, 0.9353, 0.7696], ["O", 0.1399, 0.6567, 0.7258]]}, "definitions": "The barrier for holes is the channel's valence edge less the insulator's, and that for electrons is the insulator's conduction edge less the channel's. By our own rule, the glass's valence edge passes over one filled level for every 20 anions, which in oxides usually puts it 0.2 to 0.7 eV under the highest, and with nitrogen can put it further. Its conduction edge passes over up to as many empty levels that are spread over fewer than ten atoms.", "run_times": ["r²SCAN and HSE06 on the channel's crystal (4 atoms): 11 s on 16 vCPUs (Intel Xeon).", "melt, quench and vibrations of the glass with PET-MAD, 6 runs (105 atoms): 1,977 to 2,139 s each on 4 vCPUs (AMD EPYC).", "r²SCAN relaxation of the glass in the DFT code, 6 runs (105 atoms): 121 to 1,697 s each on 16 vCPUs (AMD EPYC).", "levels of the glass in the DFT code, once with HSE06 and twice with dielectric-dependent PBE0, 6 runs (105 atoms): 342 to 593 s each on 16 vCPUs (AMD EPYC, Intel Xeon).", "melt and quench of the insulator on the channel with PET-MAD, 10 runs (287 atoms): 751 to 4,426 s each on 16 vCPUs (AMD EPYC, Intel Xeon).", "r²SCAN relaxation of the stack in the DFT code, 10 runs (377 atoms): 345 to 1,064 s each on 16 vCPUs (AMD EPYC, Intel Xeon)."]}